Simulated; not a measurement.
{"formula": "MgGa2S4", "space_group": "R-3m", "property": "relaxed structure and formation energy", "method": {"name": "r²SCAN+rVV10", "program": "dft", "known_error": "On layered crystals in our tests, it missed measured formation enthalpies by 0.08 eV per atom and volumes by 1.9% on average. Its competing phases and elements may have used any of our builds. Put on one zero, their energies agreed within 0.13 meV per atom in nine of ten, but about one magnetic run in fifty ended in another state."}, "notes": ["The hull is built from a list of measured and predicted phases of these elements, in the same method. Most of those were relaxed by a learned potential and then loosely by DFT, which in a few left the potential's cell as it was.", "A label such as S1 counts that element's sites, in the structure's order.", "The formation energy is relative to hcp Mg, α-Ga and orthorhombic S₈.", "The gap in r²SCAN+rVV10 is typically 20 to 30% too narrow, by our tests."], "values": {"formation_energy_eV_per_atom": -1.079, "energy_above_hull_meV_per_atom": 10, "cohesive_energy_eV_per_atom": 3.96, "band_gap_eV": 1.69, "gap_is_direct": true, "least_direct_gap_eV": 1.69, "density_g_per_cm3": 3.36, "volume_Å3_per_atom": 20.64, "magnetic_order": "none", "dimensions_of_bonding": 2, "is_polar": false, "nearest_neighbours_Å": {"Ga–S": 2.18, "Mg–S": 2.53}, "neighbours": {"Mg": "6 S at 2.53 Å [MgS₆ octahedron, angles 86 to 94°]", "Ga": "4 S (1 at 2.18 and 3 at 2.35 Å) [GaS₄ tetrahedron, angles 104 to 115°]", "S1": "3 Ga at 2.35 Å", "S2": "1 Ga at 2.18 Å and 3 Mg at 2.53 Å"}, "shortest_distances_of_other_pairs_Å": {"Mg–Mg": 3.7, "Ga–Ga": 3.7}, "lowest_mixture_of_other_formulas": [{"formula": "Mg2Ga2S5", "space_group": "P-3m1", "share_of_atoms": 0.643, "formation_energy_eV_per_atom": -1.217, "structure_is_from": "the Materials Project"}, {"formula": "Ga2S3", "space_group": "Cc", "share_of_atoms": 0.357, "formation_energy_eV_per_atom": -0.816, "structure_is_from": "the Materials Project"}], "energy_above_that_mixture_meV_per_atom": -6}, "measured": ["Measured on MgGa2S4 (C2/c): volume 20.81 Å³/atom (diffraction)."], "structure": {"cell": {"a": 3.695, "c": 36.666}, "sites": [["Mg", "3a", 0, 0, 0], ["Ga", "6c", 0, 0, 0.2369], ["S", "6c", 0, 0, 0.1234], ["S", "6c", 0, 0, 0.2963]], "relaxed_in": "r²SCAN+rVV10", "before_relaxation": {"source": "a calculated one from the Alexandria database", "space_group": "R-3m", "cell": {"a": 3.741, "c": 38.846}, "sites": [["Mg", "3a", 0, 0, 0], ["Ga", "6c", 0, 0, 0.2418], ["S", "6c", 0, 0, 0.1175], ["S", "6c", 0, 0, 0.2985]]}}, "notes_on_the_results": {"notes": ["DFT reaches this structure both by itself and after a learned potential has taken the relaxation's first steps. No distortion of lower symmetry was looked for, except any that an order of spins or orbitals brings, so the crystal may be unstable against one.", "Through its 6 S, Mg shares edges with 6 Mg, and corners with 6 Ga. Through its 4 S, Ga shares corners with 3 Mg and 6 Ga (Ga–S–Ga 104°).", "The strongest bonds, judged by their lengths, form layers, and the shortest contact between those is S–S at 3.82 Å.", "The crystal lies 10 meV per atom above another structure of this formula, one from the Materials Project in space group C2/c. That structure has a formation energy of −1.089 eV per atom and 20.7 Å³ per atom, and is listed with 42 atoms in its primitive cell. On its own mesh of k-points, that structure's gap is 2.7 eV in r²SCAN+rVV10. The Materials Project or the COD lists a sample in that space group.", "No moments survive from a start with parallel spins.", "The band gap is direct, at Γ."]}, "run_times": {"relaxation_and_ground_state": ["The learned potential PET-MAD, first guess at the structure, which DFT may not use (7 atoms): 21 s on 4 vCPUs (AMD EPYC).", "r²SCAN+rVV10 single point, 2 runs (7 atoms, 100 k-points, spin-polarised): 6 to 7 s each on 4 vCPUs (AMD EPYC).", "r²SCAN+rVV10 relaxation, 3 runs (7 atoms): from 8 s (49 k-points, 5 steps) to 9 s (49 k-points, 6 steps) on 4 vCPUs (AMD EPYC), summing to 26 s.", "r²SCAN+rVV10 relaxation (7 atoms, 256 k-points, 2 steps): 6 s on 16 vCPUs (AMD EPYC).", "r²SCAN+rVV10 single point with band energies, 2 runs (7 atoms, 100 k-points): 7 s (bands at 3 k-points) and 8 s (bands at 59 k-points) on 4 vCPUs (AMD EPYC).", "Together these used 6.6 vCPU-minutes."]}}